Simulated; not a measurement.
{"title": "HCl breaking the last Si–O back bond of (*O)SiF₃, on amorphous SiO₂ with 4.1 F per nm² (after 2 HF), at site 1", "sort": "cleavage of the last back bond", "process": "chemical etching, by neutral molecules or atoms in a vacuum, with no ions, light or solvent", "equation": "(*O)SiF₃ + HCl(g) → *OH + SiClF₃(g)", "notation": "A star marks an atom that is bound to the rest of the solid, a dot a dangling bond, and (g) one molecule or atom in the gas.", "surface": "amorphous SiO₂ with 4.1 F per nm². The surface had already been through (*O)₃SiF + HF(g) → (*O)₂SiF₂ + *OH. Then came (*O)₂SiF₂ + HF(g) → (*O)SiF₃ + *OH. Each earlier step gave the lowest such product that a search found, whatever its barrier. The values are those of this slab's site 1 alone, and a glass's other sites can differ widely, even with the same formula.", "molecules": ["HCl, hydrogen chloride"], "series": [{"series": "A molecule breaks one of a surface atom's bonds (the proton's relay: none; the surface: amorphous SiO₂ with 4.1 F per nm²; the site: 1; the bond: to *O (a back bond); the atom's end groups: F₃; the atom's bonds to the solid: 1; the earlier steps: 2 × HF)", "what_changes": "the etchant", "here": "HCl"}, {"series": "A molecule breaks one of a surface atom's bonds (the etchant: HCl; the proton's relay: none; the atom's end groups: F₃; the atom's bonds to the solid: 1; the earlier steps: 2 × HF; the kind of bond: one to the solid)", "what_changes": "the surface and its site", "here": "amorphous SiO₂ with 4.1 F per nm²; site 1; (*O)SiF₃; bond to *O (a back bond)"}, {"series": "A molecule breaks one of a surface atom's bonds (the etchant: HCl; the proton's relay: none; the surface: amorphous SiO₂ with 4.1 F per nm²; the site: 1; the atom's end groups at first: F; the kind of bond: one to the solid; the earlier steps' gas: HF)", "what_changes": "the number of earlier steps on that atom", "here": "2, (*O)SiF₃, bond to *O (a back bond)"}], "method": {"slab": "The slab was cut from a glass that the learned potential PET-MAD-S 1.6 quenched from the melt, and that r²SCAN+rVV10 relaxed to zero stress. Its lower part is held, and the cut bonds there are capped with H or OH. That potential chose which silanols to condense, and annealed the top, and r²SCAN+rVV10 then chose among several forms. F took the place of every silanol's OH, and one Si bears two. For this record DFT relaxed all but the 34 held atoms of the slab's 99 (Si₂₉H₈O₅₄F₈), in a periodic cell of 12.05 by 12.04 Å at 91° (1.45 nm²) that is 25 Å high. The cell's sides and the held atoms' places were set beforehand, with our DFT code, another plane-wave PAW code.", "dft": "Plane-wave PAW DFT in VASP 6.6.1, with a cutoff of 500 eV, the Γ point alone, Gaussian smearing of 0.01 eV and a dipole correction. Each gas is one molecule in a box, at the same cutoff. The PAW datasets are VASP's Cl_h, F_GW_new, H_GW, O_GW_new and Si, whose projectors are applied in real space on slabs. Structures were converged on r²SCAN+rVV10's own forces, to 0.03 eV/Å unless a doubt says otherwise, by our optimiser, in which a learned potential only chooses the next point. Each energy is then a single point from a fresh start, with its total moment held at a whole number. Where a closed shell on a slab had orbitals that polarise easily, or a narrow gap, a start with opposed moments was tried too, and a triplet if that won, if the gap was narrow or, in r²SCAN+rVV10, if one atom had filled and empty levels close together. A molecule with a small gap was tried at other total moments. Other methods began from r²SCAN+rVV10's moments, and on a slab kept an open shell's total. The lowest state is given, and that search can miss a lower one. The values in HSE06-D3(BJ), rev-vdW-DF2 and RPBE are such single points on r²SCAN+rVV10's structures, and not those methods' own minima or saddles. RPBE has no dispersion term, so can put a state that dispersion binds, as it does a large adsorbed molecule, far too high. Short launches in RPBE start each run, seed its spins, and print the charges of r²SCAN+rVV10's orbitals, which they then hold still. Their energies and forces, of which VASP can warn, aren't used. HSE06's exact exchange is on VASP's coarser grid (PRECFOCK = Fast), which by an estimate puts about 1% of such cases off by 0.02 to 0.05 eV, or over 10% of a small value.", "search": "Paths were searched with the potential PET-MAD (PET-MAD-S 1.6, learned from r²SCAN without spin), with D3(BJ) added. From 1 choice of reacting atoms it relaxed 96 poses with the bonds half made, tried to climb from 2 of them to saddles, and drove the bonds from 10 other starts, and found 10 paths, repeats included. 2 of the lowest paths were then tried in DFT. The record gives one that runs downhill from the gas if there is one, and otherwise the lowest, preferring those without side reactions. Each saddle has a negative curvature in DFT, and was followed down on both sides. A lower path, or another reaction altogether, may exist. Any barrier between the gas and the path's start wasn't searched for in DFT. Beside those counts, a second search from 21 new starts, with another learned potential, offered DFT one further path. The lowest product was also sought by a second search, from new starts.", "clusters": "A value “on a cluster” is the slab's in HSE06-D3(BJ), plus the named method's less HSE06-D3(BJ)'s on H4ClF3OSi2, which is cut from each structure around the reacting atoms, with H on its 3 cut bonds. A gas is its own cluster. Those runs are PySCF's, all-electron and scalar-relativistic (X2C), with density fitting and no counterpoise correction. The functionals are in x2c-TZVPPall with added diffuse functions, and the VV10 and rVV10 terms are evaluated on densities that were converged without them. CCSD(T) is on restricted Hartree–Fock orbitals in x2c-TZVPPall, with a frozen core, and without the empty natural orbitals that MP2 and HSE06 hardly fill. MP2 adds those orbitals and the step to x2c-QZVPPall with diffuse functions, without extrapolating. Whatever the cluster leaves out, such as most of a molecule's binding by dispersion, stays the hybrid's. As a test of the cut, the change from r²SCAN+rVV10 to HSE06-D3(BJ) in the barrier differs by 0.04 eV between cluster and slab, or 3% of that value. In six steps of deposition, ωB97M-V's values on a cluster lay a mean 0.07 eV (6%) from its values on the whole slab in our DFT code, mostly binding more, and 0.19 eV (25%) for one adsorption.", "zero_point_terms": "They are harmonic, from the vibrations of 8 atoms at and around the reacting bonds, with all the others held. DFT's are from central differences of 0.03 Å, which soften the turning of an X–H, so that a free H₂'s or HF's reads up to about 200i cm⁻¹. "}, "known_errors": ["Where 17 saddles from the same search were set against experiments, mostly for small molecules on silicon and metals, r²SCAN+rVV10's energy from the gas was off by 0.38 eV on average (70% of their mean size), and too low in 16. Against seven measured activation energies of eliminations from silanes, halodisilanes and germanes in the gas, r²SCAN+rVV10 with zero-point terms was off by 0.18 eV on average (8%), and missed our mark on the changes between like reactions (0.28 eV off, or about 100% of their mean size). On those molecules ωB97M-V (7%) and CCSD(T) (5%) met our marks. The highest step of one atom's removal didn't predict the measured activation energies of eight whole etches of Si and SiO₂, and missed our mark. Three of those, all by halogens or their atoms, had a stage for which no path to a stable product was found, and the other five were off by 0.8 eV on average (about 80%). These checks, and any counts of repeated searches, are from calculations in our DFT code, another code. The quickest 26 of 28 steps that were searched afresh in both codes had the same sort of outcome, though in one a search found only a part of the path. Their r²SCAN+rVV10 barriers and other energies differed by a mean 0.018 eV (under 2%), and by at most 0.05 eV but for two reaction energies (0.13 and 0.28 eV), whose searches probably found different products. The other 2 weren't compared.", "In a random 44 steps with a whole barrier, a harder search from another seed moved that by a mean 0.04 eV (3%), and lowered no highest saddle by over 0.05 eV, but in two it found only a barrier 0.3 or 0.5 eV (5 or 48%) higher. Of eight with a partial or stray path, it lowered one by 1.05 eV (75% of those barriers' mean). Of 11 with no barrier, it gave a saddle in one. ", "Energies are electronic ones, extrapolated to no smearing, with no zero-point, thermal or entropy terms and no spin–orbit coupling. They hold for this slab and coverage, and the slab's size wasn't varied for this case.", "A surface that earlier steps prepared may not be in its lowest form. "], "reacting_bonds": {"mechanism_searched": "The reacting Si atom gains Cl, and the O atom from which it parts gains H.", "site_and_mechanism": "directly", "bonds_to_form": ["Si74–Cl100", "O63–H101"], "bonds_to_break": ["Cl100–H101", "Si74–O63"]}, "outcome": "One saddle was found on the path.", "values": [{"quantity": "barrier", "definition": "The energy of the saddle less that of the adsorbed complex. The path itself starts 0.07 eV above the latter, and no barrier between those two was calculated.", "eV": {"r²SCAN+rVV10": 1.34, "CCSD(T) on a cluster": 1.72, "HSE06-D3(BJ)": 1.47, "rev-vdW-DF2": 1.34, "RPBE": 1.76, "ωB97M-V on a cluster": 1.56}, "agreement": "The slab's 3 methods with dispersion span 0.13 eV, or 10% of r²SCAN+rVV10's value.", "zero_point_term_to_add_eV": {"r²SCAN+rVV10": -0.06}}, {"quantity": "saddle's energy from the gas", "definition": "The energy of the saddle less that of the reactants apart. It's negative where the saddle lies below the gas's level.", "eV": {"r²SCAN+rVV10": 1.08, "CCSD(T) on a cluster": 1.51, "HSE06-D3(BJ)": 1.25, "rev-vdW-DF2": 1.13, "RPBE": 1.95, "ωB97M-V on a cluster": 1.34}, "agreement": "The slab's 3 methods with dispersion agree on the sign, and span 0.17 eV, or 16% of r²SCAN+rVV10's value. RPBE, without dispersion, has the same sign as r²SCAN+rVV10.", "zero_point_term_to_add_eV": {"r²SCAN+rVV10": 0.0}}, {"quantity": "reverse barrier", "definition": "The energy of the saddle less that of the path's end.", "eV": {"r²SCAN+rVV10": 0.93, "CCSD(T) on a cluster": 1.28, "HSE06-D3(BJ)": 1.13, "rev-vdW-DF2": 1.0, "RPBE": 1.7, "ωB97M-V on a cluster": 1.2}, "agreement": "The slab's 3 methods with dispersion span 0.20 eV, or 22% of r²SCAN+rVV10's value.", "zero_point_term_to_add_eV": {"r²SCAN+rVV10": -0.12}}, {"quantity": "largest rise", "definition": "Each method's own largest rise from one state to a later one, between the reactants and the products, among the states that it calculated. In r²SCAN+rVV10 it's from the adsorbed complex to the saddle.", "eV": {"r²SCAN+rVV10": 1.34, "CCSD(T) on a cluster": 1.72, "HSE06-D3(BJ)": 1.47, "rev-vdW-DF2": 1.34, "RPBE": 1.95, "ωB97M-V on a cluster": 1.56}, "agreement": "The slab's 3 methods with dispersion span 0.13 eV, or 10% of r²SCAN+rVV10's value.", "zero_point_term_to_add_eV": {"r²SCAN+rVV10": -0.06}}, {"quantity": "adsorption energy", "definition": "The energy of the adsorbed complex less that of the reactants apart. It's negative where the gas binds, before it reacts. Only places near the reacting sites were searched.", "eV": {"r²SCAN+rVV10": -0.26, "CCSD(T) on a cluster": -0.21, "HSE06-D3(BJ)": -0.23, "rev-vdW-DF2": -0.21, "RPBE": 0.19, "ωB97M-V on a cluster": -0.22}, "agreement": "The slab's 3 methods with dispersion agree on the sign, and span 0.05 eV, or 19% of r²SCAN+rVV10's value. RPBE, without dispersion, has the opposite sign to r²SCAN+rVV10.", "zero_point_term_to_add_eV": {"r²SCAN+rVV10": 0.06}}, {"quantity": "reaction energy", "definition": "The energy of the products apart less that of the reactants apart. It's negative where the step releases energy. The surface after was relaxed from this path's end, and may not be in its lowest form.", "eV": {"r²SCAN+rVV10": 0.51, "CCSD(T) on a cluster": 0.62, "HSE06-D3(BJ)": 0.51, "rev-vdW-DF2": 0.39, "RPBE": -0.13, "ωB97M-V on a cluster": 0.55}, "agreement": "The slab's 3 methods with dispersion agree on the sign, and span 0.12 eV, or 24% of r²SCAN+rVV10's value. RPBE, without dispersion, has the opposite sign to r²SCAN+rVV10.", "zero_point_term_to_add_eV": {"r²SCAN+rVV10": 0.1}}, {"quantity": "reaction energy before anything leaves", "definition": "The energy of the path's end less that of the reactants apart.", "eV": {"r²SCAN+rVV10": 0.14, "CCSD(T) on a cluster": 0.23, "HSE06-D3(BJ)": 0.12, "rev-vdW-DF2": 0.13, "RPBE": 0.26, "ωB97M-V on a cluster": 0.15}, "agreement": "The slab's 3 methods with dispersion agree on the sign, and span 0.02 eV, or 14% of r²SCAN+rVV10's value. RPBE, without dispersion, has the same sign as r²SCAN+rVV10.", "zero_point_term_to_add_eV": {"r²SCAN+rVV10": 0.12}}, {"quantity": "desorption energy of what leaves", "definition": "The energy of the products apart less that of the path's end. It includes the surface's relaxation afterwards, and no barrier to it was searched for.", "eV": {"r²SCAN+rVV10": 0.37, "CCSD(T) on a cluster": 0.39, "HSE06-D3(BJ)": 0.39, "rev-vdW-DF2": 0.27, "RPBE": -0.38, "ωB97M-V on a cluster": 0.4}, "agreement": "The slab's 3 methods with dispersion agree on the sign, and span 0.12 eV, or 32% of r²SCAN+rVV10's value. RPBE, without dispersion, has the opposite sign to r²SCAN+rVV10.", "zero_point_term_to_add_eV": {"r²SCAN+rVV10": -0.02}}], "rate_constants": {"about": "log₁₀ of rates in s⁻¹ over one saddle at one site, by harmonic transition-state theory. Each takes its method's energies, and r²SCAN+rVV10's quantum vibrations of the atoms that the zero-point terms cover, with those under 50 cm⁻¹ raised to that. The spread is that of the methods with dispersion. It isn't the whole error, since tunnelling, other paths, anharmonic motion and the other atoms' entropy are left out. None is given where a barrier is too low for the theory, or from a molecule that the method binds by under 3kT. They haven't been checked against measurements, and aren't rates of growth or etching.", "tables": [{"of": "From the gas over the saddle. It's for a free site and an ideal gas at 1 Torr, and holds while adsorbed molecules mostly desorb again. None is given where they would mostly fill the site.", "rates": [{"celsius": 25, "log10_per_second": {"r²SCAN+rVV10": -16.0, "CCSD(T) on a cluster": -23.3, "HSE06-D3(BJ)": -18.9, "rev-vdW-DF2": -16.9, "RPBE": -30.8, "ωB97M-V on a cluster": -20.5}, "spread_in_decades": 7.3}, {"celsius": 250, "log10_per_second": {"r²SCAN+rVV10": -8.3, "CCSD(T) on a cluster": -12.5, "HSE06-D3(BJ)": -10.0, "rev-vdW-DF2": -8.9, "RPBE": -16.8, "ωB97M-V on a cluster": -10.9}, "spread_in_decades": 4.2}, {"celsius": 600, "log10_per_second": {"r²SCAN+rVV10": -4.1, "CCSD(T) on a cluster": -6.6, "HSE06-D3(BJ)": -5.1, "rev-vdW-DF2": -4.5, "RPBE": -9.2, "ωB97M-V on a cluster": -5.7}, "spread_in_decades": 2.5}]}, {"of": "From the adsorbed complex over the saddle. The molecule can desorb instead, so this doesn't rank gases by how readily they react.", "rates": [{"celsius": 25, "log10_per_second": {"r²SCAN+rVV10": -9.7, "CCSD(T) on a cluster": -16.1, "HSE06-D3(BJ)": -12.0, "rev-vdW-DF2": -9.7, "RPBE": null, "ωB97M-V on a cluster": -13.5}, "spread_in_decades": 6.4}, {"celsius": 250, "log10_per_second": {"r²SCAN+rVV10": -0.5, "CCSD(T) on a cluster": -4.1, "HSE06-D3(BJ)": -1.8, "rev-vdW-DF2": -0.4, "RPBE": null, "ωB97M-V on a cluster": -2.6}, "spread_in_decades": 3.7}]}, {"of": "Backwards from the path's end over the saddle. The molecule can desorb instead, so this doesn't rank gases by how readily they react.", "rates": [{"celsius": 25, "log10_per_second": {"r²SCAN+rVV10": -2.1, "CCSD(T) on a cluster": -7.9, "HSE06-D3(BJ)": -5.4, "rev-vdW-DF2": -3.3, "RPBE": null, "ωB97M-V on a cluster": -6.6}, "spread_in_decades": 5.8}, {"celsius": 250, "log10_per_second": {"r²SCAN+rVV10": 3.7, "CCSD(T) on a cluster": 0.4, "HSE06-D3(BJ)": 1.8, "rev-vdW-DF2": 3.0, "RPBE": null, "ωB97M-V on a cluster": 1.2}, "spread_in_decades": 3.3}, {"celsius": 600, "log10_per_second": {"r²SCAN+rVV10": 6.8, "CCSD(T) on a cluster": 4.8, "HSE06-D3(BJ)": 5.7, "rev-vdW-DF2": 6.4, "RPBE": null, "ωB97M-V on a cluster": 5.3}, "spread_in_decades": 2.0}]}]}, "notes": ["A separate search over sites and conformers found no product of this equation alone that lies more than 0.05 eV below this path's."], "states": {"about": "All of these are r²SCAN+rVV10's, unless a key names another method. An atom's number is its place in the cell, and a bonded neighbour is any atom within about 1.3 times the sum of the covalent radii, which at a saddle can be a mere contact. Energies count from the surface before the step, with any arriving gas far away. An imaginary wavenumber is from DFT's curvature along a direction that the optimiser's model gave, so its size is roughly a lower limit. Stiff vibrations are the harmonic ones above 1300 cm⁻¹, of the atoms around the reacting bonds alone. A slab's gap and edges are those of the whole thin slab at its k-points, surface states and underside included, so they aren't the material's own. Where a molecule has no bound empty level, its LUMO is a state of its box. The dipole is the whole cell's, and is positive where its positive end is on top. Bader's charges are from VASP's smooth valence density, in basins that critic2 found, and in tests lay up to 0.23 e from those of our DFT code (about 6% of Si's, and 10% of H's). ", "in_order": [{"state": "the surface before the step", "is": "a minimum", "lengths_Å": {"Si74–O63": 1.6}, "bonded_neighbours_Å": {"O63": "Si74 1.60, Si48 1.61", "Si74": "F98 1.56, F96 1.57, F94 1.57, O63 1.60"}, "bader_charges_e": {"O63": -1.62, "Si74": 3.29}, "gap_eV": {"r²SCAN+rVV10": 6.56, "HSE06-D3(BJ)": 7.71}, "band_edges_from_the_vacuum_eV": {"r²SCAN+rVV10": {"highest_filled": -8.7, "lowest_empty": -2.14}, "HSE06-D3(BJ)": {"highest_filled": -9.67, "lowest_empty": -1.96}}, "dipole_e_Å": -0.75, "angles_deg": {"Si74–O63–Si48": 145}}, {"state": "the arriving gas", "is": "a molecule of HCl", "lengths_Å": {"Cl100–H101": 1.28}, "stiff_vibrations_per_cm": [2979], "bonded_neighbours_Å": {"Cl100": "H101 1.28", "H101": "Cl100 1.28"}, "bader_charges_e": {"Cl100": -0.3, "H101": 0.3}, "homo_lumo_gap_eV": {"r²SCAN+rVV10": 7.79, "HSE06-D3(BJ)": 8.3}}, {"state": "the adsorbed complex", "is": "a minimum off the path, the lowest that was found with the gas whole, which may lie at another site", "energy_eV": -0.26, "lengths_Å": {"Cl100–H101": 1.31, "H101–O78": 1.74, "Cl100–H99": 2.18}, "stiff_vibrations_per_cm": [2498], "bonded_neighbours_Å": {"O78": "H97 0.97, Si71 1.62", "H99": "O77 0.98", "Cl100": "H101 1.31", "H101": "Cl100 1.31"}, "bader_charges_e": {"O78": -1.46, "H99": 0.71, "Cl100": -0.4, "H101": 0.4, "sum over the atoms from the gas": 0.01}, "gap_eV": {"r²SCAN+rVV10": 6.37, "HSE06-D3(BJ)": 7.26}, "dipole_e_Å": -0.8}, {"state": "the path's start", "is": "a minimum", "energy_eV": -0.19, "lengths_Å": {"Si74–Cl100": 4.62, "O63–H101": 3.81, "Cl100–H101": 1.28, "Si74–O63": 1.6}}, {"state": "the saddle", "is": "a saddle", "energy_eV": 1.08, "lengths_Å": {"Si74–Cl100": 2.39, "O63–H101": 1.25, "Cl100–H101": 1.52, "Si74–O63": 1.74}, "angles_deg": {"H101–Cl100–Si74": 61, "O63–Si74–Cl100": 75, "Cl100–H101–O63": 135, "Si74–O63–H101": 89}, "imaginary_wavenumber_per_cm": 788, "stiff_vibrations_per_cm": [1550], "bonded_neighbours_Å": {"O63": "H101 1.25, Si48 1.66, Si74 1.74", "Si74": "F96 1.57, F98 1.58, F94 1.62, O63 1.74, Cl100 2.39", "Cl100": "H101 1.52, Si74 2.39", "H101": "O63 1.25, Cl100 1.52"}, "bader_charges_e": {"O63": -1.55, "Si74": 3.24, "Cl100": -0.57, "H101": 0.55}, "gap_eV": {"r²SCAN+rVV10": 6.42, "HSE06-D3(BJ)": 7.34}, "dipole_e_Å": -0.73}, {"state": "the path's end", "is": "a minimum", "energy_eV": 0.14, "lengths_Å": {"Si74–Cl100": 2.0, "O63–H101": 0.97, "Cl100–H101": 2.82, "Si74–O63": 3.01}, "stiff_vibrations_per_cm": [3756], "bonded_neighbours_Å": {"O63": "H101 0.97, Si48 1.61", "Si74": "F96 1.57, F94 1.57, F98 1.57, Cl100 2.00", "Cl100": "Si74 2.00", "H101": "O63 0.97"}, "bader_charges_e": {"O63": -1.46, "Si74": 3.21, "Cl100": -0.73, "H101": 0.67}, "gap_eV": {"r²SCAN+rVV10": 6.51, "HSE06-D3(BJ)": 7.64}, "dipole_e_Å": -0.51}, {"state": "the surface after the step", "is": "a minimum", "lengths_Å": {"O63–H101": 0.97}, "stiff_vibrations_per_cm": [3650], "bonded_neighbours_Å": {"O63": "H101 0.97, Si48 1.61", "H101": "O63 0.97"}, "bader_charges_e": {"O63": -1.5, "H101": 0.71}, "gap_eV": {"r²SCAN+rVV10": 6.5, "HSE06-D3(BJ)": 7.61}, "band_edges_from_the_vacuum_eV": {"r²SCAN+rVV10": {"highest_filled": -8.49, "lowest_empty": -1.99}, "HSE06-D3(BJ)": {"highest_filled": -9.44, "lowest_empty": -1.83}}, "dipole_e_Å": -0.59}, {"state": "the leaving gas", "is": "a molecule of SiClF₃", "lengths_Å": {"Si74–Cl100": 2.0}, "bonded_neighbours_Å": {"Si74": "F96 1.57, F94 1.57, F98 1.57, Cl100 2.00", "Cl100": "Si74 2.00"}, "bader_charges_e": {"Si74": 3.22, "Cl100": -0.74}, "homo_lumo_gap_eV": {"r²SCAN+rVV10": 8.68, "HSE06-D3(BJ)": 9.22}}]}, "structures": {"about": "Positions in Å of the reacting groups and the atoms that hold them, with the vacuum along +z. The minima and saddles are r²SCAN+rVV10's. The slab is periodic in its plane, so two bonded atoms may be printed a cell apart.", "the path's start": "Si48 7.53 2.56 11.95; O63 6.79 3.26 13.21; Si74 5.36 3.26 13.92; F94 4.54 1.99 13.49; F96 4.55 4.53 13.49; F98 5.49 3.30 15.48; Cl100 7.67 2.41 17.82; H101 6.74 2.52 16.95", "the saddle": "Si48 7.50 2.51 11.95; O63 6.64 3.10 13.24; Si74 4.98 2.76 13.64; F94 4.85 1.69 12.44; F96 4.19 4.01 13.11; F98 4.12 1.95 14.69; Cl100 5.86 3.94 15.54; H101 6.78 3.64 14.36", "the path's end": "Si48 7.51 2.57 11.97; O63 6.73 3.27 13.19; Si74 4.16 3.40 14.74; F94 4.30 2.04 13.98; F96 4.29 4.61 13.76; F98 2.71 3.43 15.36; Cl100 5.50 3.56 16.22; H101 7.23 3.38 14.00"}, "notes_on_the_results": {"doubts": ["This is one patch of 1.5 nm² of one glass, whose sites differ from each other and from other patches'. It has strained small rings, and hollows about 5 Å deep. Its highest filled level lies at its back."]}, "run_times": ["search for the lowest product with the learned potential PET-MAD and D3(BJ), 3 runs (97 to 101 atoms): 318 to 794 s each on 16 vCPUs (AMD EPYC, Intel Xeon).", "relaxations with the learned potential PET-MAD and D3(BJ) (99 atoms): 539 s on 8 vCPUs (AMD EPYC).", "search for the step's paths with the learned potential PET-MAD and D3(BJ) (101 atoms): 1,763 s on 16 vCPUs (AMD EPYC).", "starts for a second search with the learned potential PET-MAD and D3(BJ) (101 atoms): 377 s on 8 vCPUs (AMD EPYC).", "searches for saddles and their ends with a learned potential, and not DFT (101 atoms): 34 s on one shared H100.", "single points on a second search's paths with the learned potential PET-MAD and D3(BJ) (101 atoms): 103 s on 4 vCPUs (AMD EPYC).", "first guesses at the step's saddles with the learned potential PET-MAD and D3(BJ) (101 atoms): 378 s on 16 vCPUs (AMD EPYC).", "relaxations with a learned potential, and not DFT (96 atoms): 10 s on one shared H100.", "checks of the proposed structures with the learned potential PET-MAD and D3(BJ) (101 atoms): 53 s on 8 vCPUs (AMD EPYC).", "single points of a molecule or a capped cluster in HSE06-D3(BJ), ωB97M-V, r²SCAN+rVV10, in a triple-zeta basis, in PySCF, 7 runs (2 to 11 atoms): 6 to 88 s each on 8 vCPUs (AMD EPYC, Intel Xeon).", "CCSD(T) of a molecule or a capped cluster in a triple-zeta basis, with MP2 in a quadruple-zeta one, in PySCF, 4 runs (2 to 9 atoms): 8 to 94 s each on 8 vCPUs (AMD EPYC, Intel Xeon).", "CCSD(T) of a molecule or a capped cluster in a triple-zeta basis, with MP2 in a quadruple-zeta one, in PySCF, 3 runs (11 atoms): 117 to 226 s each on 16 vCPUs (AMD EPYC)."]}